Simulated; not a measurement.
{"property": "formation energy and charge levels of a defect in a 2D semiconductor or insulator", "host": "monolayer MoS₂ (2H) under 4% biaxial tension", "formula": "MoS2", "defect": "Ti on a site of Mo", "symbol": "Ti_Mo", "series": ["Atoms on a site of Mo, in monolayer MoS₂ under 4% biaxial tension, with what is put in changing", "Ti_Mo in monolayer MoS₂, with the biaxial strain changing"], "method": "Plane-wave PAW DFT in our DFT code, on a free-standing monolayer that repeats only in its plane, with no symmetry and no vibrations. r²SCAN+rVV10 made 56 rough relaxations in a cell of 48 sites at one k-point, from different sites, remade bonds, random moves and net spins, and from the lowest neutral shapes among 120 relaxations in the learned potential PET-MAD and in another. r²SCAN+rVV10 relaxed the lowest few at each charge in the main cell of 108 sites at Γ, and HSE06, which has no dispersion here, relaxed the lowest few of those, and each charge's shape at the next. r²SCAN+rVV10 also tried HSE06's lowest. rev-vdW-DF2 relaxed only r²SCAN+rVV10's lowest, or failing that HSE06's. Each of these three functionals has its own lattice, which is strained and held. Forces were brought under 0.025 eV/Å. The charges from −2 to +2 were tried. The screened hybrid is a single point on HSE06's structure. It is r²SCAN with a share of exact exchange that follows the sheet's calculated screening, from 5% at short range to 100% at long range. Spin–orbit coupling is only in the values that name it, which are single points with any moment along the normal. Each listed charge's lowest state in the main cell was tested by our DFT code's search for lower electronic states. A charged cell is corrected to a lone defect by our own form of the dielectric-slab correction (after Komsa and others, Phys. Rev. X 4, 031044), with r²SCAN+rVV10's static polarisabilities and the far atoms' potentials.", "lab_check_and_known_error": "This kind missed its lab check for levels, sites and ionisation energies, and passed it for the type of doping. The levels were measured by tunnelling in Mo and W dichalcogenides on substrates, while these sheets are free, and are themselves uncertain by 0.1 to 0.35 eV. With spin–orbit shifts added, HSE06's one-electron levels missed 21 measured depths by 0.30 eV on average (14% of the gap, against a mark of 10%), mostly by being shallower, and ordered 87% of clearly different pairs rightly. Its charge transition levels missed 12 by 0.29 eV (15%), the screened hybrid's by 0.27 (14%), and both ordered only 55% rightly. HSE06 had the measured type of doping in 24 of 26 cases, and the site, shape or spin in 10 of 14, some of them measured on thicker crystals, and two hosts' ionisation energies missed by 3% on average. Before doubtful measurements were set aside those were 25 of 29, 10 of 15 and, for three hosts, 6%. No formation energy was checked against a measurement. In r²SCAN+rVV10, and mostly in Mo and W dichalcogenides, a cell about twice as large moved formation energies and levels by 0.02 eV on average (under 1% of the mean energy or gap), though a shallow carrier's can move by 0.2. In that functional VASP repeated 49 formation energies to 0.02 eV on average (0.7% of their mean size), and 99 levels to under 0.01 eV (0.3% of the gap). In 59 cases from across this kind, a search with three times the starts found an HSE06 state that was over 0.1 eV lower (4% of a typical gap) at 10 of 195 charges, by up to 0.85 eV, though at none in a Mo or W dichalcogenide.", "definitions": "A defect counts as named while its guests stay near their sites and no other atom leaves its own by most of a bond. Other defects of the same atoms, such as swaps, weren't searched in full. Charge transition levels are thermodynamic, between the lowest shapes and spins found at each charge, and include the weakly screened energy of charging a sheet in vacuum. Of the band gaps, only the screened hybrid's and G₀W₀'s have that energy too, so a level just beyond another method's edge (a negative depth) can be inside a free sheet's gap. The screened hybrid's depths can be a few tenths of an eV too large, as its gap is mostly wider than G₀W₀'s and lacks spin–orbit coupling. A substrate or a dielectric would narrow the gap, and make donors and acceptors shallower. A carrier spreads over the cell if its mean weight on the outer half of the atoms is over 60% of that on all. A charge that is only such a carrier isn't counted, and a method that doesn't hold a charge has no value for its levels. A defect that is positive at mid-gap acts as a donor, and one that is negative as an acceptor, while a neutral one may still be a deep trap. There two charges are given where a level lies within 0.1 eV, and a neutral defect's spread carrier counts as given up. The screening length is 2π times the in-plane polarisability. One-electron levels are Kohn–Sham eigenvalues above that method's valence band, aligned by the far atoms with no charge correction. They're among the ten bands on either side of the last filled one, less those that spread over the cell. Without spin or spin–orbit coupling each holds two electrons. HSE06's solid reservoirs have r²SCAN+rVV10's cells, which are scaled to its own minimum unless they hold layers, chains or molecules. In a limit that is rich in one of the host's elements, the monolayer sets the other's, and no further compound is considered. A method in which the monolayer is unstable against its elements has no such limits. Heights count from the bent sheet, and nearest atoms are in Å from the defect's middle, with z along the normal. Moments are Hirshfeld's. A small v is a vacancy.", "notes": ["Ti_Mo(0) has opposed moments in HSE06, which favours them, so it may be a broken-symmetry stand-in for the true spin state. Its largest moment is 0.3 μB there, and 0.0 in r²SCAN+rVV10.", "At the charge +2, r²SCAN+rVV10 didn't hold a further hole at the defect.", "At the charge +1, r²SCAN+rVV10 didn't hold a further hole at the defect."], "host_values": {"lattice_constants_Å": {"HSE06": [3.276], "r²SCAN+rVV10": [3.299], "rev-vdW-DF2": [3.297]}, "bonds_in_HSE06_Å": {"Mo–S": [2.42]}, "band_gap_eV": {"HSE06": 1.29, "screened hybrid": 1.76, "r²SCAN+rVV10": 0.88, "rev-vdW-DF2": 0.9, "r²SCAN+rVV10 with spin–orbit coupling": 0.88}, "valence_band_from_the_vacuum_eV": {"HSE06": -6.16, "screened hybrid": -6.36, "r²SCAN+rVV10": -5.9, "rev-vdW-DF2": -5.94, "r²SCAN+rVV10 with spin–orbit coupling": -5.9}, "static_screening_length_in_r²SCAN+rVV10_Å": 46.4, "formation_energy_eV_per_formula_unit": {"HSE06": -2.77, "r²SCAN+rVV10": -2.63, "rev-vdW-DF2": -2.54}}, "formation_energy_when_neutral_eV": {"from hcp Ti and bcc Mo": {"HSE06": -0.72, "r²SCAN+rVV10": -1.0, "rev-vdW-DF2": -0.79}, "on the two limits": "They are lower bounds, since a guest's own compounds with the host's elements may form first, which can raise them by several eV.", "Mo-rich, with Ti from hcp Ti": {"HSE06": -0.72, "r²SCAN+rVV10": -1.0, "rev-vdW-DF2": -0.79}, "S-rich, with Ti from hcp Ti": {"HSE06": -3.49, "r²SCAN+rVV10": -3.63, "rev-vdW-DF2": -3.33}}, "charge_with_the_Fermi_level_at_mid_gap": {"HSE06": "0 or -1", "screened hybrid": "0 or -1", "r²SCAN+rVV10": "0 or -1", "rev-vdW-DF2": "0 or -1"}, "charges_stable_within_the_gap": {"HSE06": [0, -1], "screened hybrid": [0, -1]}, "charge_transition_levels": [{"transition": "(0/-1)", "from_the_vacuum_eV": {"HSE06": -5.51, "screened hybrid": -5.48, "r²SCAN+rVV10": -5.39, "rev-vdW-DF2": -5.4, "r²SCAN+rVV10 with spin–orbit coupling": -5.38}, "above_the_valence_band_eV": {"HSE06": 0.65, "screened hybrid": 0.88, "r²SCAN+rVV10": 0.51, "rev-vdW-DF2": 0.54, "r²SCAN+rVV10 with spin–orbit coupling": 0.51}, "below_the_conduction_band_eV": {"HSE06": 0.64, "screened hybrid": 0.87, "r²SCAN+rVV10": 0.37, "rev-vdW-DF2": 0.37, "r²SCAN+rVV10 with spin–orbit coupling": 0.36}}, {"transition": "(-1/-2)", "from_the_vacuum_eV": {"HSE06": -4.57, "screened hybrid": -4.53, "r²SCAN+rVV10": -4.49, "rev-vdW-DF2": -4.53, "r²SCAN+rVV10 with spin–orbit coupling": -4.49}, "above_the_valence_band_eV": {"HSE06": 1.58, "screened hybrid": 1.83, "r²SCAN+rVV10": 1.41, "rev-vdW-DF2": 1.41, "r²SCAN+rVV10 with spin–orbit coupling": 1.41}, "below_the_conduction_band_eV": {"HSE06": -0.3, "screened hybrid": -0.07, "r²SCAN+rVV10": -0.53, "rev-vdW-DF2": -0.5, "r²SCAN+rVV10 with spin–orbit coupling": -0.53}}], "agreement_of_the_methods": "HSE06, r²SCAN+rVV10 and rev-vdW-DF2 agree on the sign of the formation energy from the elements, and span 0.28 eV, or 28% of the largest. HSE06, screened hybrid, r²SCAN+rVV10 and rev-vdW-DF2 agree on its charge at mid-gap, though a level lies close to there. From the vacuum, the 4 functionals' (0/-1) levels span 0.12 eV, or 9% of HSE06's gap. From the vacuum, the 4 functionals' (-1/-2) levels span 0.08 eV, or 6% of HSE06's gap.", "states": [{"charge": 0, "method": "HSE06", "net_spin_μB": 0, "structure": "One Ti lies on a site of Mo, with 6 S at 2.45 Å and 6 Mo at 3.31 (×2), 3.33 (×2) and 3.35 (×2) Å.", "largest_moments_μB": ["Mo 0.34", "Mo -0.33", "Mo 0.23", "Mo -0.21", "Mo -0.13", "Mo 0.11"], "Bader_charges_e": ["Ti +1.76"], "one_electron_levels_in_the_gap_eV": {"HSE06": ["0.55: up, empty, 55% on Mo, 34% on S, 11% on Ti", "0.56: down, empty, 55% on Mo, 34% on S, 11% on Ti"], "r²SCAN+rVV10 with spin–orbit coupling": ["0.21 (×2): empty"]}, "nearest_atoms": ["Ti 0.00 0.00 0.00", "S 1.70 -0.98 -1.48", "S 1.70 -0.98 1.48", "S 0.01 1.94 1.49", "S 0.02 1.94 -1.49", "S -1.67 -0.99 1.49", "S -1.67 -0.99 -1.49", "Mo -1.64 2.87 0.00", "Mo -3.31 -0.02 0.00", "Mo 1.65 2.89 0.00", "Mo 3.35 -0.04 0.00", "Mo -1.68 -2.88 0.00", "Mo 1.71 -2.88 0.00"], "next_states_found": [{"higher_by_eV": {"HSE06": 0.15}, "net_spin_μB": 2, "structure": "One Ti lies on a site of Mo, with 6 S at 2.44 (×4) and 2.46 (×2) Å and 6 Mo at 3.28 (×2), 3.34 (×2) and 3.38 (×2) Å."}]}, {"charge": -1, "method": "HSE06", "net_spin_μB": 1, "structure": "One Ti lies on a site of Mo, with 6 S at 2.45 Å and 6 Mo at 3.32 Å.", "largest_moments_μB": ["Mo 0.14", "Mo 0.14", "Mo 0.14", "Mo 0.14", "Mo 0.13", "Mo 0.12", "Ti 0.09"], "Bader_charges_e": ["Ti +1.75"], "one_electron_levels_in_the_gap_eV": {"HSE06": ["0.16: up, filled, 56% on Mo, 36% on S, 8% on Ti", "0.73: down, empty, 56% on Mo, 35% on S, 10% on Ti"], "r²SCAN+rVV10 with spin–orbit coupling": ["0.17: filled", "0.40: empty"]}, "charge_correction_eV": 0.7, "nearest_atoms": ["Ti 0.00 0.00 0.00", "S 1.68 -0.97 1.49", "S 1.68 -0.97 -1.49", "S 0.00 1.94 -1.49", "S -1.68 -0.97 -1.49", "S 0.00 1.94 1.49", "S -1.68 -0.97 1.49", "Mo 3.32 -0.01 0.00", "Mo 1.67 -2.87 0.00", "Mo 1.65 2.88 0.00", "Mo -1.67 -2.87 0.00", "Mo -1.65 2.88 0.00", "Mo -3.32 -0.01 0.00"]}, {"charge": -2, "method": "HSE06", "net_spin_μB": 0, "structure": "One Ti lies on a site of Mo, with 6 S at 2.44 Å and 6 Mo at 3.31 Å.", "Bader_charges_e": ["Ti +1.75"], "one_electron_levels_in_the_gap_eV": {"HSE06": ["0.41: filled, 55% on Mo, 35% on S, 10% on Ti"], "r²SCAN+rVV10 with spin–orbit coupling": ["0.38 (×2): filled"]}, "charge_correction_eV": 2.83, "nearest_atoms": ["Ti 0.00 0.00 0.00", "S 0.00 1.92 1.50", "S 0.00 1.92 -1.50", "S 1.66 -0.96 1.50", "S 1.66 -0.96 -1.50", "S -1.66 -0.96 1.50", "S -1.66 -0.96 -1.50", "Mo 1.66 -2.87 0.00", "Mo -1.66 2.87 0.00", "Mo 3.31 0.00 0.00", "Mo 1.66 2.87 0.00", "Mo -3.31 0.00 0.00", "Mo -1.66 -2.87 0.00"]}], "run_times": ["r²SCAN+rVV10 single point in our DFT code (48 atoms): 20 s on 4 vCPUs (AMD EPYC).", "r²SCAN+rVV10 rough relaxations of the search, up to eight in turn, in our DFT code, 14 runs (48 atoms): 41 to 1,234 s each on 4 vCPUs (AMD EPYC 9755).", "relaxations with a learned potential, and not DFT (48 atoms): 12 s on one shared H100.", "relaxations with the learned potential PET-MAD, and not DFT (48 atoms): 83 s on 16 vCPUs (AMD EPYC).", "r²SCAN+rVV10 single point in our DFT code, 5 runs (108 atoms): 23 to 134 s each on 16 vCPUs (AMD EPYC, AMD EPYC 9755).", "r²SCAN+rVV10 relaxation in our DFT code, 7 runs (108 atoms): 58 to 308 s each on 16 vCPUs (AMD EPYC 9755, Intel Xeon 6975P-C).", "HSE06 single point in our DFT code (108 atoms): 11 s on one H200.", "HSE06 relaxation in our DFT code, 5 runs (108 atoms): 11 to 46 s each on one H100.", "HSE06 search for a lower electronic state in our DFT code, 3 runs (108 atoms): 37 to 52 s each on one H100.", "r²SCAN+rVV10 search for a lower electronic state in our DFT code, 3 runs (108 atoms): 393 to 466 s each on 16 vCPUs (AMD EPYC 9755, Intel Xeon 6975P-C).", "screened hybrid single point in our DFT code (108 atoms): 22 s on one H200.", "screened hybrid single point with a search for a lower electronic state in our DFT code, 3 runs (108 atoms): 38 to 181 s each on one H100.", "rev-vdW-DF2 single point in our DFT code (108 atoms): 31 s on 16 vCPUs (AMD EPYC).", "rev-vdW-DF2 relaxation with a search for a lower electronic state in our DFT code, 3 runs (108 atoms): 73 to 255 s each on 16 vCPUs (AMD EPYC 9755, Intel Xeon 6975P-C).", "r²SCAN+rVV10 spin–orbit single point in our DFT code (108 atoms): 16 s on one H200.", "r²SCAN+rVV10 spin–orbit single point with a search for a lower electronic state in our DFT code, 3 runs (108 atoms): 17 to 33 s each on one H100."]}